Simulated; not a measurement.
{"series": "On HfF₄(-111), HL hands one L to one Hf atom, and leaves with one of the surface's halogen atoms", "what_changes": "the ligand L", "about": "These values are gathered from the members' own records, and the series may have further members that aren't given here. A pair of members is compared in the methods that have both. The methods disagree on it if two put it in opposite orders, each by more than any stated margin, and it's otherwise too close to tell if one is within that margin. Signs are counted likewise. A percentage is null where the mean size is within the margin. Agreement between methods doesn't show that they're right.", "quantities": [{"quantity": "the barrier from the lowest earlier minimum on the surface to the saddle, in eV", "methods_and_checks": ["A model of a step in thermal atomic layer etching. Materials and reagents are varied systematically, so this pair needn't be a known or workable etch. A star marks what is bound to the surface. Each gas is the one written molecule, though some would condense or form dimers, as those of Al and Ga do strongly. Plane-wave PAW DFT on slabs in the DFT code, with no zero-point terms. A learned potential proposed the structures, r²SCAN+rVV10 converged them, and any other method is a single point on those. This sort missed our check against the temperatures at which chlorosilanes begin to exchange Cl for F on fluoride powders, which tests only an order. Over 14 cases, the path's highest point over the free reagent in r²SCAN+rVV10 put 16 of 22 like pairs (73%) in the measured order, where the mark was 75% and chance gives 50%. No other reagent or sort of surface was tested. Si(CH₃)₄, which doesn't react, lay above SiCl₄ on 5 of the 5 fluorides that have both values, where the mark was 5 of 6. No single step's measured barrier was found. RPBE has no dispersion term, so can put a state that dispersion binds, as it does a large adsorbed molecule, far too high. The methods' agreement is therefore also counted without it. A search with twice the effort and another seed led DFT to a highest saddle or a product over 0.1 eV lower in 8 of 28 repeated cases (by up to 1.19 eV), and to another sort of outcome in 3. On bare oxides alone, it found a lower one in 4 of 7. "], "members": [{"member": "Cl", "note": "F* + HCl → Cl* + HF. H goes to a terminal F of the same Hf atom. In r²SCAN+rVV10 this path's own products lie 0.3 eV above the saddle. Its own record lists a doubt. It counts from the gas bound at another site.", "r²SCAN+rVV10": 0.41, "HSE06-D3(BJ)": 0.43, "rev-vdW-DF2": 0.35, "RPBE": -0.01, "ωB97M-V": 0.52}, {"member": "acac", "note": "F* + Hacac → acac* + HF. acac is acetylacetonate. H goes to a terminal F of the same Hf atom.", "r²SCAN+rVV10": 0.89, "HSE06-D3(BJ)": 0.94, "rev-vdW-DF2": 0.89, "RPBE": 0.71, "ωB97M-V": 0.91}, {"member": "hfac", "note": "F* + Hhfac → hfac* + HF. hfac is hexafluoroacetylacetonate. H goes to a terminal F of the same Hf atom.", "r²SCAN+rVV10": 0.74, "HSE06-D3(BJ)": 0.73, "rev-vdW-DF2": 0.66, "RPBE": 0.35, "ωB97M-V": 0.79}], "agreement": {"margin": 0.03, "all methods but RPBE": {"on_each_member's_sign": {"agree": 3, "disagree": 0}, "on_each_pair's_order": {"agree": 3, "disagree": 0}}, "all methods": {"on_each_member's_sign": {"agree": 2, "disagree": 0, "too_close_to_tell": 1}, "on_each_pair's_order": {"agree": 3, "disagree": 0}}, "HSE06-D3(BJ) against r²SCAN+rVV10": {"on_each_member's_sign": {"agree": 3, "disagree": 0}, "on_each_pair's_order": {"agree": 3, "disagree": 0}, "mean_difference": 0.02, "mean_absolute_difference_as_percent_of_the_mean_size": 3.9, "mean_absolute_difference_in_changes_between_members_as_percent_of_their_mean_size": 12.5}, "rev-vdW-DF2 against r²SCAN+rVV10": {"on_each_member's_sign": {"agree": 3, "disagree": 0}, "on_each_pair's_order": {"agree": 3, "disagree": 0}, "mean_difference": -0.0467, "mean_absolute_difference_as_percent_of_the_mean_size": 6.9, "mean_absolute_difference_in_changes_between_members_as_percent_of_their_mean_size": 16.7}, "ωB97M-V against r²SCAN+rVV10": {"on_each_member's_sign": {"agree": 3, "disagree": 0}, "on_each_pair's_order": {"agree": 3, "disagree": 0}, "mean_difference": 0.06, "mean_absolute_difference_as_percent_of_the_mean_size": 8.8, "mean_absolute_difference_in_changes_between_members_as_percent_of_their_mean_size": 18.8}, "RPBE against r²SCAN+rVV10": {"on_each_member's_sign": {"agree": 2, "disagree": 0, "too_close_to_tell": 1}, "on_each_pair's_order": {"agree": 3, "disagree": 0}, "mean_difference": -0.33, "mean_absolute_difference_as_percent_of_the_mean_size": 48.5, "mean_absolute_difference_in_changes_between_members_as_percent_of_their_mean_size": 50.0}}}, {"quantity": "the largest rise on the whole way from the reactants to the products, any desorption included, in eV", "methods_and_checks": ["A model of a step in thermal atomic layer etching. Materials and reagents are varied systematically, so this pair needn't be a known or workable etch. A star marks what is bound to the surface. Each gas is the one written molecule, though some would condense or form dimers, as those of Al and Ga do strongly. Plane-wave PAW DFT on slabs in the DFT code, with no zero-point terms. A learned potential proposed the structures, r²SCAN+rVV10 converged them, and any other method is a single point on those. This sort missed our check against the temperatures at which chlorosilanes begin to exchange Cl for F on fluoride powders, which tests only an order. Over 14 cases, the path's highest point over the free reagent in r²SCAN+rVV10 put 16 of 22 like pairs (73%) in the measured order, where the mark was 75% and chance gives 50%. No other reagent or sort of surface was tested. Si(CH₃)₄, which doesn't react, lay above SiCl₄ on 5 of the 5 fluorides that have both values, where the mark was 5 of 6. No single step's measured barrier was found. RPBE has no dispersion term, so can put a state that dispersion binds, as it does a large adsorbed molecule, far too high. The methods' agreement is therefore also counted without it. A search with twice the effort and another seed led DFT to a highest saddle or a product over 0.1 eV lower in 8 of 28 repeated cases (by up to 1.19 eV), and to another sort of outcome in 3. On bare oxides alone, it found a lower one in 4 of 7. "], "members": [{"member": "Cl", "note": "F* + HCl → Cl* + HF. H goes to a terminal F of the same Hf atom. In r²SCAN+rVV10 this path's own products lie 0.3 eV above the saddle. In r²SCAN+rVV10 it is the leaving molecule's desorption (with any later settling of the surface), after the exchange, from the most strongly bound state that a separate search found, into which no path was calculated. Along the path alone it's 0.74 eV. Its own record lists a doubt.", "r²SCAN+rVV10": 0.85, "HSE06-D3(BJ)": 0.68, "rev-vdW-DF2": 0.64, "RPBE": 0.47, "ωB97M-V": 0.73}, {"member": "acac", "note": "F* + Hacac → acac* + HF. acac is acetylacetonate. H goes to a terminal F of the same Hf atom.", "r²SCAN+rVV10": 0.89, "HSE06-D3(BJ)": 0.94, "rev-vdW-DF2": 0.89, "RPBE": 0.71, "ωB97M-V": 0.91}, {"member": "hfac", "note": "F* + Hhfac → hfac* + HF. hfac is hexafluoroacetylacetonate. H goes to a terminal F of the same Hf atom. In r²SCAN+rVV10 it is the leaving molecule's desorption (with any later settling of the surface), after the exchange, from the most strongly bound state that a separate search found, into which no path was calculated. Along the path alone it's 0.74 eV.", "r²SCAN+rVV10": 1.0, "HSE06-D3(BJ)": 0.82, "rev-vdW-DF2": 0.77, "RPBE": 0.91, "ωB97M-V": 0.94}], "agreement": {"margin": 0.03, "all methods but RPBE": {"on_each_member's_sign": {"agree": 3, "disagree": 0}, "on_each_pair's_order": {"agree": 2, "disagree": 1}}, "all methods": {"on_each_member's_sign": {"agree": 3, "disagree": 0}, "on_each_pair's_order": {"agree": 2, "disagree": 1}}, "HSE06-D3(BJ) against r²SCAN+rVV10": {"on_each_member's_sign": {"agree": 3, "disagree": 0}, "on_each_pair's_order": {"agree": 2, "disagree": 1}, "mean_difference": -0.1, "mean_absolute_difference_as_percent_of_the_mean_size": 14.6, "mean_absolute_difference_in_changes_between_members_as_percent_of_their_mean_size": 153.3}, "rev-vdW-DF2 against r²SCAN+rVV10": {"on_each_member's_sign": {"agree": 3, "disagree": 0}, "on_each_pair's_order": {"agree": 2, "disagree": 1}, "mean_difference": -0.147, "mean_absolute_difference_as_percent_of_the_mean_size": 16.1, "mean_absolute_difference_in_changes_between_members_as_percent_of_their_mean_size": 153.3}, "ωB97M-V against r²SCAN+rVV10": {"on_each_member's_sign": {"agree": 3, "disagree": 0}, "on_each_pair's_order": {"agree": 2, "disagree": 0, "too_close_to_tell": 1}, "mean_difference": -0.0533, "mean_absolute_difference_as_percent_of_the_mean_size": 7.3, "mean_absolute_difference_in_changes_between_members_as_percent_of_their_mean_size": 93.3}, "RPBE against r²SCAN+rVV10": {"on_each_member's_sign": {"agree": 3, "disagree": 0}, "on_each_pair's_order": {"agree": 3, "disagree": 0}, "mean_difference": -0.217, "mean_absolute_difference_as_percent_of_the_mean_size": 23.7, "mean_absolute_difference_in_changes_between_members_as_percent_of_their_mean_size": 193.3}}}, {"quantity": "the saddle's energy from the gas, in eV", "methods_and_checks": ["A model of a step in thermal atomic layer etching. Materials and reagents are varied systematically, so this pair needn't be a known or workable etch. A star marks what is bound to the surface. Each gas is the one written molecule, though some would condense or form dimers, as those of Al and Ga do strongly. Plane-wave PAW DFT on slabs in the DFT code, with no zero-point terms. A learned potential proposed the structures, r²SCAN+rVV10 converged them, and any other method is a single point on those. This sort missed our check against the temperatures at which chlorosilanes begin to exchange Cl for F on fluoride powders, which tests only an order. Over 14 cases, the path's highest point over the free reagent in r²SCAN+rVV10 put 16 of 22 like pairs (73%) in the measured order, where the mark was 75% and chance gives 50%. No other reagent or sort of surface was tested. Si(CH₃)₄, which doesn't react, lay above SiCl₄ on 5 of the 5 fluorides that have both values, where the mark was 5 of 6. No single step's measured barrier was found. RPBE has no dispersion term, so can put a state that dispersion binds, as it does a large adsorbed molecule, far too high. The methods' agreement is therefore also counted without it. A search with twice the effort and another seed led DFT to a highest saddle or a product over 0.1 eV lower in 8 of 28 repeated cases (by up to 1.19 eV), and to another sort of outcome in 3. On bare oxides alone, it found a lower one in 4 of 7. "], "members": [{"member": "Cl", "note": "F* + HCl → Cl* + HF. H goes to a terminal F of the same Hf atom. In r²SCAN+rVV10 this path's own products lie 0.3 eV above the saddle. Its own record lists a doubt.", "r²SCAN+rVV10": -0.11, "HSE06-D3(BJ)": 0.01, "rev-vdW-DF2": 0.02, "RPBE": 0.45, "ωB97M-V": 0.05}, {"member": "acac", "note": "F* + Hacac → acac* + HF. acac is acetylacetonate. H goes to a terminal F of the same Hf atom.", "r²SCAN+rVV10": -0.86, "HSE06-D3(BJ)": -0.65, "rev-vdW-DF2": -0.53, "RPBE": 0.58, "ωB97M-V": -0.8}, {"member": "hfac", "note": "F* + Hhfac → hfac* + HF. hfac is hexafluoroacetylacetonate. H goes to a terminal F of the same Hf atom.", "r²SCAN+rVV10": -0.46, "HSE06-D3(BJ)": -0.2, "rev-vdW-DF2": -0.13, "RPBE": 0.91, "ωB97M-V": -0.34}], "agreement": {"margin": 0.03, "all methods but RPBE": {"on_each_member's_sign": {"agree": 2, "disagree": 1}, "on_each_pair's_order": {"agree": 3, "disagree": 0}}, "all methods": {"on_each_member's_sign": {"agree": 0, "disagree": 3}, "on_each_pair's_order": {"agree": 1, "disagree": 2}}, "HSE06-D3(BJ) against r²SCAN+rVV10": {"on_each_member's_sign": {"agree": 2, "disagree": 0, "too_close_to_tell": 1}, "on_each_pair's_order": {"agree": 3, "disagree": 0}, "mean_difference": 0.197, "mean_absolute_difference_as_percent_of_the_mean_size": 41.3, "mean_absolute_difference_in_changes_between_members_as_percent_of_their_mean_size": 18.7}, "rev-vdW-DF2 against r²SCAN+rVV10": {"on_each_member's_sign": {"agree": 2, "disagree": 0, "too_close_to_tell": 1}, "on_each_pair's_order": {"agree": 3, "disagree": 0}, "mean_difference": 0.263, "mean_absolute_difference_as_percent_of_the_mean_size": 55.2, "mean_absolute_difference_in_changes_between_members_as_percent_of_their_mean_size": 26.7}, "ωB97M-V against r²SCAN+rVV10": {"on_each_member's_sign": {"agree": 2, "disagree": 1}, "on_each_pair's_order": {"agree": 3, "disagree": 0}, "mean_difference": 0.113, "mean_absolute_difference_as_percent_of_the_mean_size": 23.8, "mean_absolute_difference_in_changes_between_members_as_percent_of_their_mean_size": 13.3}, "RPBE against r²SCAN+rVV10": {"on_each_member's_sign": {"agree": 0, "disagree": 3}, "on_each_pair's_order": {"agree": 1, "disagree": 2}, "mean_difference": 1.12, "mean_absolute_difference_as_percent_of_the_mean_size": 235.7, "mean_absolute_difference_in_changes_between_members_as_percent_of_their_mean_size": 117.3}}}, {"quantity": "the adsorption energy, in eV", "methods_and_checks": ["A model of a step in thermal atomic layer etching. Materials and reagents are varied systematically, so this pair needn't be a known or workable etch. A star marks what is bound to the surface. Each gas is the one written molecule, though some would condense or form dimers, as those of Al and Ga do strongly. Plane-wave PAW DFT on slabs in the DFT code, with no zero-point terms. A learned potential proposed the structures, r²SCAN+rVV10 converged them, and any other method is a single point on those. This sort missed our check against the temperatures at which chlorosilanes begin to exchange Cl for F on fluoride powders, which tests only an order. Over 14 cases, the path's highest point over the free reagent in r²SCAN+rVV10 put 16 of 22 like pairs (73%) in the measured order, where the mark was 75% and chance gives 50%. No other reagent or sort of surface was tested. Si(CH₃)₄, which doesn't react, lay above SiCl₄ on 5 of the 5 fluorides that have both values, where the mark was 5 of 6. No single step's measured barrier was found. RPBE has no dispersion term, so can put a state that dispersion binds, as it does a large adsorbed molecule, far too high. The methods' agreement is therefore also counted without it. A search with twice the effort and another seed led DFT to a highest saddle or a product over 0.1 eV lower in 8 of 28 repeated cases (by up to 1.19 eV), and to another sort of outcome in 3. On bare oxides alone, it found a lower one in 4 of 7. "], "members": [{"member": "Cl", "note": "F* + HCl → Cl* + HF. Its own record lists a doubt.", "r²SCAN+rVV10": -0.52, "HSE06-D3(BJ)": -0.42, "rev-vdW-DF2": -0.33, "RPBE": 0.47, "ωB97M-V": -0.47}, {"member": "acac", "note": "F* + Hacac → acac* + HF. acac is acetylacetonate.", "r²SCAN+rVV10": -1.75, "HSE06-D3(BJ)": -1.59, "rev-vdW-DF2": -1.42, "RPBE": -0.13, "ωB97M-V": -1.71}, {"member": "hfac", "note": "F* + Hhfac → hfac* + HF. hfac is hexafluoroacetylacetonate.", "r²SCAN+rVV10": -1.2, "HSE06-D3(BJ)": -0.93, "rev-vdW-DF2": -0.79, "RPBE": 0.56, "ωB97M-V": -1.13}], "agreement": {"margin": 0.03, "all methods but RPBE": {"on_each_member's_sign": {"agree": 3, "disagree": 0}, "on_each_pair's_order": {"agree": 3, "disagree": 0}}, "all methods": {"on_each_member's_sign": {"agree": 1, "disagree": 2}, "on_each_pair's_order": {"agree": 2, "disagree": 1}}, "HSE06-D3(BJ) against r²SCAN+rVV10": {"on_each_member's_sign": {"agree": 3, "disagree": 0}, "on_each_pair's_order": {"agree": 3, "disagree": 0}, "mean_difference": 0.177, "mean_absolute_difference_as_percent_of_the_mean_size": 15.3, "mean_absolute_difference_in_changes_between_members_as_percent_of_their_mean_size": 13.8}, "rev-vdW-DF2 against r²SCAN+rVV10": {"on_each_member's_sign": {"agree": 3, "disagree": 0}, "on_each_pair's_order": {"agree": 3, "disagree": 0}, "mean_difference": 0.31, "mean_absolute_difference_as_percent_of_the_mean_size": 26.8, "mean_absolute_difference_in_changes_between_members_as_percent_of_their_mean_size": 17.9}, "ωB97M-V against r²SCAN+rVV10": {"on_each_member's_sign": {"agree": 3, "disagree": 0}, "on_each_pair's_order": {"agree": 3, "disagree": 0}, "mean_difference": 0.0533, "mean_absolute_difference_as_percent_of_the_mean_size": 4.6, "mean_absolute_difference_in_changes_between_members_as_percent_of_their_mean_size": 2.4}, "RPBE against r²SCAN+rVV10": {"on_each_member's_sign": {"agree": 1, "disagree": 2}, "on_each_pair's_order": {"agree": 2, "disagree": 1}, "mean_difference": 1.46, "mean_absolute_difference_as_percent_of_the_mean_size": 125.9, "mean_absolute_difference_in_changes_between_members_as_percent_of_their_mean_size": 62.6}}}, {"quantity": "the reaction energy, in eV", "methods_and_checks": ["A model of a step in thermal atomic layer etching. Materials and reagents are varied systematically, so this pair needn't be a known or workable etch. A star marks what is bound to the surface. Each gas is the one written molecule, though some would condense or form dimers, as those of Al and Ga do strongly. Plane-wave PAW DFT on slabs in the DFT code, with no zero-point terms. A learned potential proposed the structures, r²SCAN+rVV10 converged them, and any other method is a single point on those. This sort missed our check against the temperatures at which chlorosilanes begin to exchange Cl for F on fluoride powders, which tests only an order. Over 14 cases, the path's highest point over the free reagent in r²SCAN+rVV10 put 16 of 22 like pairs (73%) in the measured order, where the mark was 75% and chance gives 50%. No other reagent or sort of surface was tested. Si(CH₃)₄, which doesn't react, lay above SiCl₄ on 5 of the 5 fluorides that have both values, where the mark was 5 of 6. No single step's measured barrier was found. RPBE has no dispersion term, so can put a state that dispersion binds, as it does a large adsorbed molecule, far too high. The methods' agreement is therefore also counted without it. A search with twice the effort and another seed led DFT to a highest saddle or a product over 0.1 eV lower in 8 of 28 repeated cases (by up to 1.19 eV), and to another sort of outcome in 3. On bare oxides alone, it found a lower one in 4 of 7. "], "members": [{"member": "Cl", "note": "F* + HCl → Cl* + HF. Its own record lists a doubt.", "r²SCAN+rVV10": 0.22, "HSE06-D3(BJ)": 0.13, "rev-vdW-DF2": 0.24, "RPBE": 0.3, "ωB97M-V": 0.21}, {"member": "acac", "note": "F* + Hacac → acac* + HF. acac is acetylacetonate.", "r²SCAN+rVV10": -0.87, "HSE06-D3(BJ)": -0.9, "rev-vdW-DF2": -0.68, "RPBE": -0.02, "ωB97M-V": -0.95}, {"member": "hfac", "note": "F* + Hhfac → hfac* + HF. hfac is hexafluoroacetylacetonate.", "r²SCAN+rVV10": -0.63, "HSE06-D3(BJ)": -0.52, "rev-vdW-DF2": -0.36, "RPBE": 0.54, "ωB97M-V": -0.65}], "agreement": {"margin": 0.03, "all methods but RPBE": {"on_each_member's_sign": {"agree": 3, "disagree": 0}, "on_each_pair's_order": {"agree": 3, "disagree": 0}}, "all methods": {"on_each_member's_sign": {"agree": 1, "disagree": 1, "too_close_to_tell": 1}, "on_each_pair's_order": {"agree": 2, "disagree": 1}}, "HSE06-D3(BJ) against r²SCAN+rVV10": {"on_each_member's_sign": {"agree": 3, "disagree": 0}, "on_each_pair's_order": {"agree": 3, "disagree": 0}, "mean_difference": -0.00333, "mean_absolute_difference_as_percent_of_the_mean_size": 13.4, "mean_absolute_difference_in_changes_between_members_as_percent_of_their_mean_size": 18.3}, "rev-vdW-DF2 against r²SCAN+rVV10": {"on_each_member's_sign": {"agree": 3, "disagree": 0}, "on_each_pair's_order": {"agree": 3, "disagree": 0}, "mean_difference": 0.16, "mean_absolute_difference_as_percent_of_the_mean_size": 27.9, "mean_absolute_difference_in_changes_between_members_as_percent_of_their_mean_size": 22.9}, "ωB97M-V against r²SCAN+rVV10": {"on_each_member's_sign": {"agree": 3, "disagree": 0}, "on_each_pair's_order": {"agree": 3, "disagree": 0}, "mean_difference": -0.0367, "mean_absolute_difference_as_percent_of_the_mean_size": 6.4, "mean_absolute_difference_in_changes_between_members_as_percent_of_their_mean_size": 6.4}, "RPBE against r²SCAN+rVV10": {"on_each_member's_sign": {"agree": 1, "disagree": 1, "too_close_to_tell": 1}, "on_each_pair's_order": {"agree": 2, "disagree": 1}, "mean_difference": 0.7, "mean_absolute_difference_as_percent_of_the_mean_size": 122.1, "mean_absolute_difference_in_changes_between_members_as_percent_of_their_mean_size": 100.0}}}]}